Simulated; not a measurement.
{"formula": "PtS2", "space_group": "P-3m1", "property": "point defect", "of": {"defect": "F on S's site"}, "method": {"name": "DD-RSH-CAM supercell at one k-point, with the atoms held where r²SCAN+rVV10 left them after a search in PBEsol, and corrected for its size", "program": "VASP 6.6.1, with our DFT code for the band gap and the permittivities, our DFT code for the step to the valence-band top, and pydefect 0.10.1 for the correction", "known_error": "Seventeen donors' levels were 0.19 eV from measured ones on average, but the six deeper than 0.1 eV were 0.4 off and the worst 1.7. Any check of this hybrid's levels against measurement, here or in the notes, used r²SCAN's step from the supercell's highest filled level to the valence-band top. None was repeated with the hybrid's own step, which is used here. That step is calculated in our DFT code, and is taken to be the same in VASP."}, "notes": ["Charges from +1 to −1 were calculated, in a supercell of 54 atoms whose images lie 10.7 Å apart. There, at one mean-value k-point, away from Γ, VASP relaxed ten defect structures with PBEsol, and then, with r²SCAN+rVV10, the best at each charge that the defect held. A relaxation stops, often at its first step in the second functional, once it is predicted to gain under 4 meV more in the first or 8 meV in the second, and that gain is counted. One that runs out of steps may have up to 50 meV left. The size correction (after Kumagai and Oba) uses a static permittivity of 9.8 to 19.3 by axis.", "Only the nearest neighbours are listed, so longer bonds may be left out."], "caution": "The crystal's structure or ground state is in some doubt; see the notes after the results.", "values": {"host_band_gap_eV": 1.07, "stable_charges": [1, 0, -1], "transition_levels": [{"charges": "+1/0", "above_valence_band_eV": 0.34, "below_conduction_band_eV": 0.74}, {"charges": "0/-1", "above_valence_band_eV": 0.78, "below_conduction_band_eV": 0.29}]}, "structure": {"cell": {"a": 3.552, "c": 5.128}, "sites": [["Pt", "1a", 0, 0, 0], ["S", "2d", "1/3", "2/3", 0.2391]], "relaxed_in": "r²SCAN+rVV10", "starting_structure": "a calculated one from the Open Quantum Materials Database"}, "ground_state": {"method": "r²SCAN+rVV10", "program": "our DFT code", "energy_above_hull_meV_per_atom": 0, "magnetic_order": "none"}, "notes_on_the_results": {"notes": ["VASP then ran DD-RSH-CAM on three of the defect's structures and on the perfect cell, with the atoms held. Those are the states that were stable in r²SCAN or might become so, and the hybrid hasn't tested any other charge. The valence-band top is the perfect cell's highest level, moved by DD-RSH-CAM's own step from its k-point to the true top, and the gap of 1.1 eV is DD-RSH-CAM's by our DFT code. These values leave out spin–orbit coupling, which widens the ground state's gap by 0.05 eV. The step from the perfect cell's highest filled level to the valence-band top is 0.23 eV, by two DD-RSH-CAM runs in our DFT code on r²SCAN+rVV10's structures: the perfect supercell at its one k-point, and the crystal's own cell on a k-mesh. Having only one k-point shifts that level, usually downwards through the exact exchange, and counting the step from it cancels that error. DD-RSH-CAM's share of exact exchange falls from 100% at short range to 7% at long range, which is the inverse of the crystal's electronic permittivity, and is half way between at 0.4 Å. Where a band edge is made of d levels whose shell isn't full, DD-RSH-CAM's gap can be far too wide: by 1 to 3 eV in the monoxides from MnO to NiO (Liu et al., 2020, J. Phys.: Condens. Matter 32, 015502). In our tests it is 0.7 eV too wide in TiO₂, whose shell is empty, and in LiCoO₂, whose cobalt has no moment, it is 6.5 eV where HSE06 gives 4.2.", "As the Fermi level rises through the gap, the defect's charge goes from +1 to 0, then −1. (+1/0) lies 0.34 eV above the valence-band top and 0.74 eV below the conduction-band bottom. (0/−1) lies 0.78 eV above the valence-band top and 0.29 eV below the conduction-band bottom.", "Counting from the valence-band top, the study from r²SCAN+rVV10's energies, in HSE06's gap of 1.2 eV, has (+1/0) at 0.46 eV; (0/−1) at 0.86 eV. That puts (+1/0) 0.76 eV and (0/−1) 0.37 eV below HSE06's conduction-band bottom.", "At a charge of +1, it has 3 Pt at 2.27 to 2.30 Å, where S had 3 Pt at 2.39 Å, and lies 0.3 Å off the site. At a charge of 0, with one unpaired electron and 57% of the atoms' spin on two Pt and one S, it has 3 Pt at 2.24 to 2.34 Å, where S had 3 Pt at 2.39 Å, and lies 0.3 Å off the site. At a charge of −1, it has 3 Pt at 2.16 to 2.49 Å, where S had 3 Pt at 2.39 Å.", "The remaining notes are on the crystal's structure and ground state.", "The crystal's relaxation began in space group C2/m with 3 atoms in the primitive cell, and ended within 0.03 Å of the higher symmetry of space group P-3m1.", "At its size, the gap in r²SCAN+rVV10 is typically 20 to 40% too narrow, by our tests, and can be under half the real one."]}, "run_times": {"this_property": ["Our DFT code, r²SCAN DFPT permittivity and Born charges with their ground state (3 atoms, 450 k-points, 1,323-point k-mesh for the density and further k-points of its own for the field's response): 23 s on 4 vCPUs (AMD EPYC).", "Our DFT code, RPA@r²SCAN dielectric matrix at one q-point with its ground state (3 atoms, 9 k-points, 503 empty bands, 150 eV screening cutoff): 5 s on 4 vCPUs (Intel Xeon).", "Our DFT code, DD-RSH-CAM single point, 2 runs (3 atoms, 288 k-points): 7 to 19 s each on 16 vCPUs.", "Our DFT code, DD-RSH-CAM's screened stand-in single point with band energies (3 atoms, 288 k-points, bands at 3 k-points): 14 s on 16 vCPUs (AMD EPYC).", "Our DFT code, r²SCAN single point, 2 runs (3 atoms): 4 s (240 k-points) and 8 s (864 k-points) on 4 vCPUs.", "Our DFT code, r²SCAN single point with band energies, 3 runs (3 atoms, 450 k-points): from 4 s (bands at 47 k-points) to 7 s (bands at 232 k-points) on 4 vCPUs, summing to 15 s.", "Our DFT code, HSE06 single point with band energies (3 atoms, 288 k-points, bands at 3 k-points): 12 s on 16 vCPUs (AMD EPYC).", "Our DFT code, HSE06 single point (3 atoms, 288 k-points): 9 s on 16 vCPUs (Intel Xeon).", "Our DFT code, r²SCAN single point with band energies (3 atoms, 384 k-points, bands at 4 k-points): 4 s on 4 vCPUs (Intel Xeon).", "Our DFT code, r²SCAN DFPT Γ-point phonons, permittivity and Born charges with their ground state (3 atoms, 450 k-points, 1,323-point k-mesh for the density and further k-points of its own for the field's response): 48 s on 4 vCPUs (Intel Xeon).", "pydefect, finite-size charge corrections, 11 runs: 2 to 3 s each on 4 vCPUs, summing to 25 s.", "Our DFT code, DD-RSH-CAM single point of the perfect supercell for the step to the valence-band top (54 atoms, 1 k-point): 14 s on 16 vCPUs (Intel Xeon).", "Our DFT code, DD-RSH-CAM single point with band edges for the step to the valence-band top (3 atoms, 320 k-points): 10 s on 16 vCPUs (Intel Xeon).", "Its runs, timed or not, include those on the perfect crystal, and the semilocal search for the defect's structures."]}}